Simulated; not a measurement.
{"formula": "Mg4Pt2InGa", "space_group": "P-6m2", "property": "plasma frequency and Fermi velocity", "method": {"name": "r²SCAN", "program": "The DFT code and BoltzTraP2 26.3.1", "known_error": "In our tests on 28 metals, its plasma frequencies missed the measured ones by 13% in the median and were mostly too high, most of all in the magnets Fe and FeSn, at 1.7 and 2.6 times the measured."}, "notes": ["BoltzTraP2 interpolated the bands from 765 irreducible k-points. The sums over the Fermi surface are at 300 K, without spin–orbit coupling. The plasma frequency is Drude's, unscreened. All electrons are taken to have one mean free path λ, which isn't calculated. Correlations that make electrons heavier are left out."], "values": {"plasma_frequency_eV": 5.41, "rms_fermi_velocity_1e5_m_per_s": 8.4, "resistivity_times_mean_free_path_1e-16_ohm_m2": 15.0, "lowest_plasma_frequency_eV": 3.57, "highest_plasma_frequency_eV": 6.12, "resistivity_times_mean_free_path_along_best_axis_1e-16_ohm_m2": 12.4, "resistivity_times_mean_free_path_along_worst_axis_1e-16_ohm_m2": 25.6}, "structure": {"cell": {"a": 4.508, "c": 8.501}, "sites": [["Mg", "2g", 0, 0, 0.3324], ["Mg", "2h", "1/3", "2/3", 0.1723], ["Pt", "1a", 0, 0, 0], ["Pt", "1d", "1/3", "2/3", 0.5], ["In", "1e", "2/3", "1/3", 0], ["Ga", "1f", "2/3", "1/3", 0.5]], "relaxed_in": "r²SCAN", "starting_structure": "a calculated one from the Open Quantum Materials Database"}, "ground_state": {"method": "r²SCAN", "program": "dft", "energy_above_hull_meV_per_atom": 34, "magnetic_order": "none"}, "notes_on_the_results": {"notes": ["The plasma frequency is 6.12 eV in the ab plane and 3.57 along c, with a root mean square of 5.41. On their own k-mesh, these sums have 0.30 states per eV and atom at the Fermi level.", "The resistivity times λ is 12.4 × 10⁻¹⁶ Ω m² in the ab plane and 25.6 along c, with a harmonic mean of 15.0."]}, "run_times": {"this_property": ["r²SCAN single point with band energies, 2 runs (8 atoms, 405 k-points): 17 s (bands at 56 k-points) and 24 s (bands at 135 k-points) on 4 vCPUs (AMD EPYC).", "r²SCAN single point with band energies, 5 runs (8 atoms, 405 k-points): from 11 s (bands at 264 k-points) to 19 s (bands at 765 k-points) on 16 vCPUs (AMD EPYC), summing to 81 s.", "BoltzTraP2, band interpolation and Boltzmann transport, 4 runs (8 atoms, 6 bands): from 9 s (135 irreducible k-points) to 17 s (765 irreducible k-points) on 4 vCPUs (AMD EPYC), summing to 54 s.", "Together these used 28 vCPU-minutes."]}}